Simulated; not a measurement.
{"material": "amorphous Ge₃₅Sb₁₃Se₅₂", "family": "infrared chalcogenide glasses", "design": {"base": "Se", "second": "Ge", "second_percent": 35, "third": "Sb", "third_percent": 13, "fourth": null, "fourth_percent": 0}, "nominal_atomic_percent": {"Ge": 35.0, "Sb": 13.0, "Se": 52.0}, "method": "One cell of this glass, which learned potentials quenched from the melt and DFT then relaxed. One cell's values scatter about the glass's. The melts were cooled under a load, which was chosen to bring six trial glasses near their measured densities. So fast a quench leaves more disorder than a real glass has, and the composition may really crystallise or unmix. VASP then calculated the cells in r²SCAN+rVV10 at one k-point, without spin. A cell counts as relaxed if no force is over 0.15 eV/Å. A learned potential proposes how the ions follow a strain or a field, and directions in which it slides are pinned. That can leave one cell's modulus a fifth too high. The moduli are Voigt's averages, an upper bound. Neighbours are counted within 0.4 Å of the sum of their covalent radii but not across four-membered rings, and their means are over the atoms. The mean bond length averages each kind of bond's median. The formation energy is from the elements' crystals and molecules, whose runs had their own cutoff and k-meshes, with no correction. The electrons' responses are plain r²SCAN's. The spectrum is of independent electrons on a finer mesh, with the empty bands raised by HSE06's shift. Tauc's line is fitted where α is 100,000 to 400,000 per cm. The index is at 1550 nm, from that spectrum alone. The index leaves out the defects' absorption, below the Tauc gap or under 0.25 eV in r²SCAN. A nearly gapless cell's index can be a fifth from the others'.", "check_against_measurements": {"summary": "Against measurements on chalcogenide films and glasses, this method's mean error, and its root-mean-square error in a change, were: density 3% low and 4% (32 cases, and 1 with no value); Young's modulus 14% low and 20% (32 cases); index 7% high and 11% (18 cases); dielectric constant κ 4% high and 24% (8 cases, and 2 with no value); Tauc gap 22% low and 29% (27 cases). Over amorphous materials of all sorts, they were 1% high and 2% for 50 bond lengths, and 1% high and 13% for 53 coordination numbers. Between like materials the Tauc gap did no better than predicting no change. There were too few cases to judge dielectric constant κ. No formation energy or thermal conductivity was compared.", "properties": {"density": {"bar": "met", "least_change_taken_as_resolved": "10%"}, "Young's modulus": {"bar": "missed, with an error in a change of 20%, against a bar of 13% and 44% for predicting no change", "least_change_taken_as_resolved": "22%"}, "refractive index": {"bar": "missed, with an error in a change of 11%, against a bar of 3.5% and 22% for predicting no change", "least_change_taken_as_resolved": "13%"}, "mean bond length": {"bar": "missed, with an error in a change of 2.7% among films, against a bar of 2% and 22% for predicting no change", "least_change_taken_as_resolved": "4%"}, "mean coordination number": {"bar": "missed, with an error in a change of 13% (15% among films), against a bar of 10% and 69% for predicting no change", "least_change_taken_as_resolved": "17%"}}, "failed": {"Tauc gap, between like materials": "an error in a change of 29%, against a bar of 9% and 24% for predicting no change"}}, "atoms_in_the_cell": {"Ge": 34, "Sb": 12, "Se": 50}, "density_g_per_cm3": 4.877, "youngs_modulus_gpa": 24.805, "mean_coordination": 2.875, "mean_bond_length_angstrom": 2.527, "formation_energy_ev_per_atom": -0.131, "bulk_modulus_gpa": 18.929, "shear_modulus_gpa": 9.677, "failures": [], "structure_from_the_learned_potential": {"cubic_cell_side_angstrom": 13.961, "positions_angstrom": {"Ge": [[11.617, 2.682, 0.41], [8.536, 10.224, 3.594], [13.94, 3.561, 9.429], [6.41, 0.054, 8.418], [9.35, 11.32, 0.094], [13.69, 13.353, 0.829], [3.233, 3.442, 11.349], [11.846, 11.963, 13.664], [11.319, 10.265, 4.888], [10.736, 4.066, 3.818], [5.858, 3.313, 1.773], [5.957, 11.591, 2.143], [9.532, 0.007, 9.825], [2.166, 11.552, 4.062], [3.93, 7.324, 11.2], [11.634, 5.08, 7.218], [9.476, 1.538, 1.293], [1.95, 1.084, 5.984], [3.671, 4.352, 0.839], [2.229, 7.522, 1.92], [12.02, 5.981, 1.31], [7.963, 7.632, 10.814], [1.627, 9.651, 5.782], [3.326, 12.035, 7.587], [8.718, 13.891, 6.108], [1.178, 13.733, 2.883], [5.249, 9.594, 5.024], [12.487, 0.79, 11.428], [13.933, 10.396, 7.574], [1.761, 7.61, 12.48], [4.793, 5.587, 4.318], [1.073, 10.52, 1.144], [2.584, 1.857, 2.093], [8.86, 5.369, 13.945]], "Sb": [[8.148, 3.161, 7.976], [0.718, 9.977, 11.497], [5.492, 0.578, 13.134], [1.35, 3.907, 7.199], [1.952, 7.111, 5.117], [3.961, 9.484, 7.344], [1.37, 6.711, 7.923], [6.868, 6.11, 7.705], [13.11, 6.842, 4.39], [5.741, 10.817, 10.998], [9.961, 10.247, 10.268], [4.126, 6.107, 8.718]], "Se": [[9.668, 1.834, 3.591], [4.071, 3.518, 9.122], [3.932, 10.09, 3.016], [13.062, 3.816, 5.822], [4.257, 13.481, 9.246], [9.942, 8.209, 11.966], [4.726, 4.821, 12.565], [7.616, 5.4, 10.226], [3.658, 13.076, 5.433], [2.932, 9.123, 0.066], [7.856, 3.015, 0.2], [11.792, 4.653, 9.518], [12.248, 7.352, 6.81], [6.712, 4.007, 3.84], [10.161, 1.347, 7.647], [6.42, 7.533, 4.814], [4.863, 11.96, 13.186], [10.313, 11.799, 3.354], [10.377, 1.715, 11.547], [3.264, 9.641, 10.282], [7.312, 1.214, 10.254], [7.374, 9.548, 1.662], [12.914, 9.774, 13.819], [13.247, 9.054, 9.507], [7.808, 12.242, 7.895], [11.84, 11.397, 6.899], [1.105, 12.325, 8.42], [13.825, 1.199, 9.557], [5.0, 0.906, 1.834], [13.217, 9.414, 3.783], [2.944, 2.671, 4.325], [9.388, 4.971, 6.397], [6.808, 11.489, 4.67], [11.204, 4.71, 13.109], [12.455, 12.392, 11.336], [13.911, 0.212, 4.826], [1.048, 4.457, 11.37], [4.493, 6.446, 1.906], [6.547, 1.499, 6.484], [13.636, 1.558, 13.48], [8.431, 11.769, 11.757], [1.154, 6.016, 0.218], [1.644, 12.471, 13.691], [3.063, 1.251, 12.233], [9.637, 5.816, 2.285], [8.274, 13.428, 0.934], [12.792, 3.692, 2.244], [6.065, 8.374, 12.237], [8.052, 8.98, 8.895], [9.559, 8.676, 5.054]]}}, "structure_relaxed_by_dft": {"cubic_cell_side_angstrom": 13.895, "positions_angstrom": {"Ge": [[11.631, 2.91, 0.472], [8.408, 10.166, 3.514], [0.005, 3.492, 9.37], [6.373, 0.077, 8.311], [9.075, 10.976, 0.08], [13.497, 13.368, 0.833], [3.232, 3.387, 11.351], [11.567, 11.987, 13.688], [11.227, 10.247, 4.873], [10.865, 3.978, 3.799], [6.071, 3.236, 1.744], [5.883, 11.451, 1.799], [9.51, 0.045, 9.823], [1.956, 11.476, 4.152], [3.822, 7.355, 11.1], [11.575, 5.118, 7.158], [9.743, 1.201, 1.138], [1.956, 1.18, 5.862], [3.863, 4.209, 0.894], [2.13, 7.363, 1.958], [12.08, 6.175, 1.351], [7.989, 7.502, 10.772], [1.637, 9.624, 5.91], [3.278, 12.045, 7.551], [8.694, 13.855, 5.933], [1.171, 13.686, 2.819], [5.141, 9.617, 4.963], [12.425, 0.853, 11.416], [13.813, 10.335, 7.622], [1.65, 7.58, 12.437], [4.83, 5.5, 4.406], [0.947, 10.432, 1.149], [2.637, 1.829, 1.984], [8.851, 5.407, 0.096]], "Sb": [[8.29, 3.043, 7.959], [0.554, 10.059, 11.511], [5.702, 0.402, 13.109], [1.438, 3.912, 7.202], [1.945, 7.078, 5.238], [4.029, 9.524, 7.367], [1.331, 6.68, 8.032], [6.955, 6.098, 7.743], [13.068, 6.827, 4.405], [5.794, 10.697, 10.809], [9.904, 10.199, 10.17], [4.136, 6.116, 8.681]], "Se": [[9.944, 1.735, 3.52], [4.068, 3.502, 9.112], [3.599, 9.935, 3.136], [13.069, 3.881, 5.786], [4.203, 13.552, 9.149], [9.94, 8.248, 11.92], [4.713, 4.816, 12.552], [7.543, 5.251, 10.195], [3.563, 13.041, 5.352], [2.833, 9.01, 0.158], [8.009, 2.911, 0.234], [11.777, 4.656, 9.448], [12.122, 7.419, 6.77], [6.841, 4.044, 3.806], [10.229, 1.267, 7.503], [6.353, 7.544, 4.902], [4.712, 11.856, 12.908], [10.216, 11.726, 3.268], [10.32, 1.835, 11.455], [3.193, 9.629, 10.293], [7.272, 1.237, 10.168], [7.28, 9.253, 1.653], [12.706, 9.715, 13.677], [13.096, 8.986, 9.53], [7.694, 12.169, 7.731], [11.79, 11.437, 6.85], [1.091, 12.245, 8.495], [13.7, 1.15, 9.462], [5.034, 0.845, 1.821], [13.135, 9.399, 3.776], [3.078, 2.69, 4.211], [9.351, 4.927, 6.255], [6.639, 11.508, 4.416], [11.217, 4.999, 13.081], [12.203, 12.4, 11.312], [13.821, 0.477, 4.722], [0.997, 4.344, 11.37], [4.462, 6.331, 1.989], [6.562, 1.576, 6.407], [13.614, 1.616, 13.403], [8.291, 11.696, 11.656], [1.114, 5.894, 0.171], [1.533, 12.386, 13.662], [3.183, 1.234, 12.247], [9.709, 5.829, 2.388], [7.868, 12.941, 1.071], [12.973, 3.907, 2.246], [6.008, 8.298, 12.116], [8.05, 8.77, 8.765], [9.419, 8.707, 5.082]]}}, "run_times": ["melt and quench on a learned NEP in LAMMPS, and an anneal on PET-MAD-S 1.6, 6 runs (96 to 104 atoms): 746 to 789 s each on 4 vCPUs (Intel Xeon).", "r²SCAN+rVV10 relaxation in VASP, 6 runs (96 to 104 atoms): 396 to 1,224 s each on 16 vCPUs (AMD EPYC, Intel Xeon).", "r²SCAN response to a field in VASP, 4 runs (96 to 104 atoms): 1,683 to 3,774 s each on 16 vCPUs (AMD EPYC, Intel Xeon).", "r²SCAN+rVV10 force constants in VASP, 4 runs (96 to 104 atoms): 592 to 822 s each on 16 vCPUs (AMD EPYC, Intel Xeon).", "r²SCAN+rVV10 elastic constants in VASP, 6 runs (96 to 104 atoms): 648 to 1,102 s each on 16 vCPUs (AMD EPYC, Intel Xeon).", "HSE06 levels in VASP, 4 runs (96 to 104 atoms): 113 to 260 s each on 16 vCPUs (AMD EPYC, Intel Xeon).", "r²SCAN optical spectrum in VASP, 4 runs (96 to 104 atoms): 473 to 712 s each on 16 vCPUs (AMD EPYC, Intel Xeon)."]}